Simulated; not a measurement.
{"property": "formation energy and charge levels of a defect in a 2D semiconductor or insulator", "host": "monolayer MoS₂ (2H) under 2% biaxial compression", "formula": "MoS2", "defect": "the atoms of O₂ on a site of S", "symbol": "O₂_S", "series": ["Groups on a site of S, in monolayer MoS₂ under 2% biaxial compression, with what is put in changing", "O₂_S in monolayer MoS₂, with the biaxial strain changing"], "method": "Plane-wave PAW DFT in our DFT code, on a free-standing monolayer that repeats only in its plane, with no symmetry and no vibrations. r²SCAN+rVV10 made 83 rough relaxations in a cell of 48 sites at one k-point, from different sites, remade bonds, random moves and net spins, and from the lowest neutral shapes among 120 relaxations in a learned potential. The search had no starts from the learned potential PET-MAD. In 3,051 other cases its starts gave a neutral form over 0.1 eV (4% of a typical gap) below the other first starts' in 1.0%, and such a form of another defect in 2.4%. That test covered only neutral states. r²SCAN+rVV10 relaxed the lowest few at each charge in the main cell of 108 sites at Γ, and HSE06, which has no dispersion here, relaxed the lowest few of those, and each charge's shape at the next. r²SCAN+rVV10 also tried HSE06's lowest. rev-vdW-DF2 relaxed only r²SCAN+rVV10's lowest, or failing that HSE06's. Each of these three functionals has its own lattice, which is strained and held. Forces were brought under 0.025 eV/Å. The charges from −2 to +2 were tried. The screened hybrid is a single point on HSE06's structure. It is r²SCAN with a share of exact exchange that follows the sheet's calculated screening, from 6% at short range to 100% at long range. Spin–orbit coupling is only in the values that name it, which are single points with any moment along the normal. Each listed charge's lowest state in the main cell was tested by our DFT code's search for lower electronic states. A charged cell is corrected to a lone defect by our own form of the dielectric-slab correction (after Komsa and others, Phys. Rev. X 4, 031044), with r²SCAN+rVV10's static polarisabilities and the far atoms' potentials.", "lab_check_and_known_error": "This kind missed its lab check for levels, sites and ionisation energies, and passed it for the type of doping. The levels were measured by tunnelling in Mo and W dichalcogenides on substrates, while these sheets are free, and are themselves uncertain by 0.1 to 0.35 eV. With spin–orbit shifts added, HSE06's one-electron levels missed 21 measured depths by 0.30 eV on average (14% of the gap, against a mark of 10%), mostly by being shallower, and ordered 87% of clearly different pairs rightly. Its charge transition levels missed 12 by 0.29 eV (15%), the screened hybrid's by 0.27 (14%), and both ordered only 55% rightly. HSE06 had the measured type of doping in 24 of 26 cases, and the site, shape or spin in 10 of 14, some of them measured on thicker crystals, and two hosts' ionisation energies missed by 3% on average. Before doubtful measurements were set aside those were 25 of 29, 10 of 15 and, for three hosts, 6%. No formation energy was checked against a measurement. In r²SCAN+rVV10, and mostly in Mo and W dichalcogenides, a cell about twice as large moved formation energies and levels by 0.02 eV on average (under 1% of the mean energy or gap), though a shallow carrier's can move by 0.2. In that functional VASP repeated 49 formation energies to 0.02 eV on average (0.7% of their mean size), and 99 levels to under 0.01 eV (0.3% of the gap). In 59 cases from across this kind, a search with three times the starts found an HSE06 state that was over 0.1 eV lower (4% of a typical gap) at 10 of 195 charges, by up to 0.85 eV, though at none in a Mo or W dichalcogenide.", "definitions": "A defect counts as named while its guests stay near their sites and no other atom leaves its own by most of a bond. Other defects of the same atoms, such as swaps, weren't searched in full. Charge transition levels are thermodynamic, between the lowest shapes and spins found at each charge, and include the weakly screened energy of charging a sheet in vacuum. Of the band gaps, only the screened hybrid's and G₀W₀'s have that energy too, so a level just beyond another method's edge (a negative depth) can be inside a free sheet's gap. The screened hybrid's depths can be a few tenths of an eV too large, as its gap is mostly wider than G₀W₀'s and lacks spin–orbit coupling. A substrate or a dielectric would narrow the gap, and make donors and acceptors shallower. A carrier spreads over the cell if its mean weight on the outer half of the atoms is over 60% of that on all. A charge that is only such a carrier isn't counted, and a method that doesn't hold a charge has no value for its levels. A defect that is positive at mid-gap acts as a donor, and one that is negative as an acceptor, while a neutral one may still be a deep trap. There two charges are given where a level lies within 0.1 eV, and a neutral defect's spread carrier counts as given up. The screening length is 2π times the in-plane polarisability. One-electron levels are Kohn–Sham eigenvalues above that method's valence band, aligned by the far atoms with no charge correction. They're among the ten bands on either side of the last filled one, less those that spread over the cell. Without spin or spin–orbit coupling each holds two electrons. HSE06's solid reservoirs have r²SCAN+rVV10's cells, which are scaled to its own minimum unless they hold layers, chains or molecules. In a limit that is rich in one of the host's elements, the monolayer sets the other's, and no further compound is considered. A method in which the monolayer is unstable against its elements has no such limits. Heights count from the bent sheet, and nearest atoms are in Å from the defect's middle, with z along the normal. Moments are Hirshfeld's. A small v is a vacancy.", "notes": ["In r²SCAN+rVV10 the level to the charge +2 lies well inside the valence band, and isn't listed.", "In r²SCAN+rVV10 the level to the charge +1 lies well inside the valence band, and isn't listed.", "In HSE06 the level to the charge -2 lies well inside the conduction band, and isn't listed."], "host_values": {"lattice_constants_Å": {"HSE06": [3.087], "r²SCAN+rVV10": [3.109], "rev-vdW-DF2": [3.107]}, "bonds_in_HSE06_Å": {"Mo–S": [2.37]}, "band_gap_eV": {"HSE06": 2.5, "screened hybrid": 3.01, "r²SCAN+rVV10": 2.03, "rev-vdW-DF2": 1.81, "r²SCAN+rVV10 with spin–orbit coupling": 1.92}, "valence_band_from_the_vacuum_eV": {"HSE06": -6.28, "screened hybrid": -6.58, "r²SCAN+rVV10": -6.1, "rev-vdW-DF2": -6.07, "r²SCAN+rVV10 with spin–orbit coupling": -6.03}, "static_screening_length_in_r²SCAN+rVV10_Å": 41.1, "formation_energy_eV_per_formula_unit": {"HSE06": -2.88, "r²SCAN+rVV10": -2.73, "rev-vdW-DF2": -2.64}}, "formation_energy_when_neutral_eV": {"from O₂ gas and α-S": {"HSE06": -1.58, "r²SCAN+rVV10": -2.15, "rev-vdW-DF2": -2.14}, "on the two limits": "They are lower bounds, since a guest's own compounds with the host's elements may form first, which can raise them by several eV.", "Mo-rich, with O from O₂ gas": {"HSE06": -3.02, "r²SCAN+rVV10": -3.51, "rev-vdW-DF2": -3.46}, "S-rich, with O from O₂ gas": {"HSE06": -1.58, "r²SCAN+rVV10": -2.15, "rev-vdW-DF2": -2.14}}, "charge_with_the_Fermi_level_at_mid_gap": {"HSE06": "0", "screened hybrid": "0", "r²SCAN+rVV10": "0", "rev-vdW-DF2": "0"}, "charges_stable_within_the_gap": {"HSE06": [0], "screened hybrid": [0, -1]}, "charge_transition_levels": [{"transition": "(0/-1)", "from_the_vacuum_eV": {"HSE06": -3.63, "screened hybrid": -3.72, "r²SCAN+rVV10": -3.82, "rev-vdW-DF2": -3.98, "r²SCAN+rVV10 with spin–orbit coupling": -3.83}, "above_the_valence_band_eV": {"HSE06": 2.65, "screened hybrid": 2.85, "r²SCAN+rVV10": 2.28, "rev-vdW-DF2": 2.08, "r²SCAN+rVV10 with spin–orbit coupling": 2.2}, "below_the_conduction_band_eV": {"HSE06": -0.15, "screened hybrid": 0.16, "r²SCAN+rVV10": -0.25, "rev-vdW-DF2": -0.27, "r²SCAN+rVV10 with spin–orbit coupling": -0.28}}], "agreement_of_the_methods": "HSE06, r²SCAN+rVV10 and rev-vdW-DF2 agree on the sign of the formation energy from the elements, and span 0.57 eV, or 27% of the largest. HSE06, screened hybrid, r²SCAN+rVV10 and rev-vdW-DF2 agree on its charge at mid-gap. From the vacuum, the 4 functionals' (0/-1) levels span 0.35 eV, or 14% of HSE06's gap.", "states": [{"charge": 0, "method": "HSE06", "net_spin_μB": 0, "structure": "One O lies 1.36 Å beyond the sheet's outer plane of atoms, in line with a site of S along the normal, with 1 S at 1.46 Å. One O lies 0.54 Å inwards from a site of S, with 3 Mo at 2.03 Å.", "Bader_charges_e": ["O -1.25", "O -1.07"], "one_electron_levels_in_the_gap_eV": {"HSE06": [], "r²SCAN+rVV10 with spin–orbit coupling": []}, "nearest_atoms": ["O -1.50 0.00 2.86", "O 1.50 0.00 0.95", "S -1.53 0.00 1.39", "Mo 2.99 0.85 -0.13", "Mo 1.50 -1.73 -0.13", "Mo 0.03 0.86 -0.14", "S 1.52 -0.02 -1.79", "S -0.01 2.59 1.50", "S -0.01 -2.61 1.50", "S 3.00 -2.62 1.50", "S 3.01 2.59 1.50", "S 4.51 0.00 1.50", "S -3.11 2.65 1.54", "S -3.10 -2.66 1.53", "S -4.65 -0.01 1.54", "Mo -1.58 -1.81 -0.09", "Mo -3.15 0.90 -0.06"]}, {"charge": -1, "method": "HSE06", "net_spin_μB": 1, "structure": "One O lies 1.45 Å beyond the sheet's outer plane of atoms, in line with a site of S along the normal, with 1 S at 1.47 Å. One O lies 0.54 Å inwards from a site of S, with 3 Mo at 2.02 (×2) and 2.05 Å.", "largest_moments_μB": ["Mo 0.21", "Mo 0.08", "S 0.06", "S 0.05"], "Bader_charges_e": ["O -1.26", "O -1.08"], "one_electron_levels_in_the_gap_eV": {"HSE06": ["2.02: up, filled, 53% on Mo, 42% on S, 5% on O"], "r²SCAN+rVV10 with spin–orbit coupling": ["1.76: filled"]}, "charge_correction_eV": 0.87, "nearest_atoms": ["O -1.53 -0.01 2.96", "O 1.53 0.01 0.96", "S -1.51 0.01 1.49", "Mo 1.53 -1.70 -0.11", "Mo 3.03 0.87 -0.10", "Mo -0.02 0.83 -0.11", "S 1.52 0.01 -1.77", "S 0.02 -2.60 1.51", "S 3.02 -2.60 1.51", "S 0.01 2.61 1.52", "S 4.54 0.01 1.51", "S 3.04 2.62 1.51", "S -3.08 -2.65 1.53", "S -3.08 2.66 1.55", "S -4.62 0.01 1.55", "Mo -1.55 -1.75 -0.07", "Mo -3.07 0.89 -0.04"]}], "lowest_neutral_shapes_of_the_search": [{"method": "r²SCAN+rVV10, roughly, in the small cell", "above_the_lowest_eV": 0.0, "net_spin_μB": 0, "structure": "One O lies 1.38 Å beyond the sheet's outer plane of atoms, in line with a site of S along the normal, with 1 S at 1.47 Å. One O lies 0.53 Å inwards from a site of S, with 3 Mo at 2.04 Å."}, {"method": "r²SCAN+rVV10, roughly, in the small cell", "above_the_lowest_eV": 1.19, "net_spin_μB": 0, "structure": "One O lies 0.44 Å beyond the sheet's outer plane of atoms, with 1 S at 1.56 Å and 1 Mo at 2.12 Å. One O lies 0.53 Å inwards and 0.13 Å sideways from a site of S, with 3 Mo at 2.01 (×2) and 2.04 Å. Of the host's atoms, these have drawn apart: Mo–S from 2.39 to 2.97 Å."}, {"method": "r²SCAN+rVV10, roughly, in the small cell", "above_the_lowest_eV": 1.57, "net_spin_μB": 0, "structure": "One O lies 0.49 Å beyond the sheet's outer plane of atoms, with 1 S at 1.55 Å and 1 Mo at 2.16 Å. One O lies 0.54 Å inwards from a site of S, with 3 Mo at 2.04 (×2) and 2.05 Å. Of the host's atoms, these have drawn apart: Mo–S from 2.39 to 2.98 Å."}], "run_times": ["r²SCAN+rVV10 single point in our DFT code (48 atoms): 12 s on 4 vCPUs (AMD EPYC).", "r²SCAN+rVV10 rough relaxations of the search, up to eight in turn, in our DFT code, 15 runs (49 atoms): 114 to 1,038 s each on 4 vCPUs (AMD EPYC 9755).", "relaxations with a learned potential, and not DFT (49 atoms): 3 s on one shared H100.", "r²SCAN+rVV10 single point in our DFT code, 5 runs (108 to 109 atoms): 55 to 112 s each on 16 vCPUs (AMD EPYC, AMD EPYC 9755, Intel Xeon, Intel Xeon 6975P-C).", "r²SCAN+rVV10 relaxation in our DFT code, 13 runs (109 atoms): 82 to 297 s each on 16 vCPUs (AMD EPYC 9755, Intel Xeon 6975P-C).", "HSE06 single point in our DFT code (108 atoms): 137 s on 16 vCPUs (AMD EPYC).", "HSE06 relaxation in our DFT code, 5 runs (109 atoms): 14 to 46 s each on one H100.", "HSE06 search for a lower electronic state in our DFT code, 3 runs (109 atoms): 47 to 54 s each on one H100.", "r²SCAN+rVV10 search for a lower electronic state in our DFT code, 3 runs (109 atoms): 366 to 706 s each on 16 vCPUs (AMD EPYC 9755, Intel Xeon 6975P-C).", "screened hybrid single point in our DFT code (108 atoms): 1,983 s on 16 vCPUs (Intel Xeon).", "screened hybrid single point with a search for a lower electronic state in our DFT code, 3 runs (109 atoms): 38 to 112 s each on one H100.", "rev-vdW-DF2 single point in our DFT code (108 atoms): 53 s on 16 vCPUs (Intel Xeon).", "rev-vdW-DF2 relaxation with a search for a lower electronic state in our DFT code, 3 runs (109 atoms): 117 to 334 s each on 16 vCPUs (AMD EPYC 9755, Intel Xeon 6975P-C).", "r²SCAN+rVV10 spin–orbit single point in our DFT code (108 atoms): 14 s on one H100.", "r²SCAN+rVV10 spin–orbit single point with a search for a lower electronic state in our DFT code, 3 runs (109 atoms): 19 to 36 s each on one H100."]}